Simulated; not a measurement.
{"formula": "Ta2Ru5CuB2", "space_group": "P4/mbm", "property": "plasma frequency and Fermi velocity", "method": {"name": "r²SCAN", "program": "The DFT code and BoltzTraP2 26.3.1", "known_error": "In our tests on 28 metals, its plasma frequencies missed the measured ones by 13% in the median and were mostly too high, most of all in the magnets Fe and FeSn, at 1.7 and 2.6 times the measured."}, "notes": ["BoltzTraP2 interpolated the bands from 230 irreducible k-points. The sums over the Fermi surface are at 300 K, without spin–orbit coupling. The plasma frequency is Drude's, unscreened. All electrons are taken to have one mean free path λ, which isn't calculated. Correlations that make electrons heavier are left out."], "structure": {"cell": {"a": 9.155, "c": 3.004}, "sites": [["Ta", "4g", 0.1771, 0.6771, 0], ["Ru", "2c", 0, 0.5, 0.5], ["Ru", "8j", 0.0732, 0.2132, 0.5], ["Cu", "2a", 0, 0, 0], ["B", "4g", 0.374, 0.874, 0]], "relaxed_in": "r²SCAN", "starting_structure": "a calculated one from the Alexandria database"}, "values": {"plasma_frequency_eV": 3.33, "rms_fermi_velocity_1e5_m_per_s": 2.93, "resistivity_times_mean_free_path_1e-16_ohm_m2": 14.5, "lowest_plasma_frequency_eV": 2.61, "highest_plasma_frequency_eV": 4.43, "resistivity_times_mean_free_path_along_best_axis_1e-16_ohm_m2": 8.22, "resistivity_times_mean_free_path_along_worst_axis_1e-16_ohm_m2": 23.6}, "ground_state": {"method": "r²SCAN", "program": "dft", "energy_above_hull_meV_per_atom": 27, "magnetic_order": "none"}, "notes_on_the_results": {"notes": ["The plasma frequency is 2.61 eV in the ab plane and 4.43 along c, with a root mean square of 3.33. On their own k-mesh, these sums have 0.62 states per eV and atom at the Fermi level.", "The resistivity times λ is 23.6 × 10⁻¹⁶ Ω m² in the ab plane and 8.22 along c, with a harmonic mean of 14.5."]}, "run_times": {"this_property": ["r²SCAN single point with band energies, 5 runs (20 atoms, 162 k-points): from 6 s (bands at 45 k-points) to 54 s (bands at 320 k-points) on 16 vCPUs, summing to 2.0 min.", "BoltzTraP2, band interpolation and Boltzmann transport, 3 runs (20 atoms): from 3 s (12 bands, 45 irreducible k-points) to 4 s (13 bands, 230 irreducible k-points) on 4 vCPUs (Intel Xeon), summing to 11 s.", "Together these used 33 vCPU-minutes."]}}